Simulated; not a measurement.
{"formula": "YbCo(OH)2Cl2", "space_group": "Pm", "property": "relaxed structure and formation energy", "method": {"name": "r²SCAN+U+rVV10 (U = 2.3 eV on Co)", "program": "dft", "known_error": "On oxides and halides with a U in our tests, it missed measured formation enthalpies by 0.03 eV per atom and volumes by 2% on average."}, "notes": ["DFT took every step of the relaxation. No distortion of lower symmetry was looked for, except any that an order of spins or orbitals brings, so the crystal may be unstable against one.", "The values with spin–orbit coupling rest on a further run, with no atom moved and the spins started along c. All the others leave it out.", "The hull is built from a list of measured and predicted phases of these elements, in the same method. Most of those were relaxed by a learned potential and then loosely by DFT, which in a few left the potential's cell as it was.", "The energies of the metals with a U, and of O₂, F₂ and Cl₂, each have a shift that is fitted to measured formation enthalpies.", "The states at the Fermi level are averaged over about 0.1 eV.", "The formation energy leaves out zero-point energy, which matters with so much hydrogen.", "A label such as Yb1 counts that element's sites, in the structure's order.", "Our list of phases has no other structure of this formula, so none was compared.", "r²SCAN binds trivalent Yb too weakly, by about 0.6 eV for each Yb atom beyond its usual error, and divalent YbCl₂ by 0.4, in our tests against measurement. It also puts Yb's filled 4f levels too high, which narrows the gap of a compound of divalent Yb or closes it.", "r²SCAN+U+rVV10 can choose the wrong magnetic order, or give one to a crystal that really has none.", "With a U, an order of the d orbitals can distort a crystal far more than it really does."], "caution": "Some of these results are doubtful; see the notes after them.", "structure": {"cell": {"a": 6.688, "b": 3.584, "c": 9.657, "beta": 92.31}, "sites": [["Yb", "1a", 0, 0, 0], ["Yb", "1b", 0.5, 0.5, 0.0015], ["Co", "1a", 0.2757, 0, 0.5648], ["Co", "1b", 0.8479, 0.5, 0.5016], ["O", "1a", 0.6696, 0, 0.9279], ["O", "1a", 0.7236, 0, 0.4521], ["O", "1b", 0.1425, 0.5, 0.4675], ["O", "1b", 0.1743, 0.5, 0.9305], ["H", "1a", 0.6624, 0, 0.8271], ["H", "1a", 0.6735, 0, 0.3571], ["H", "1b", 0.1645, 0.5, 0.3693], ["H", "1b", 0.1691, 0.5, 0.8297], ["Cl", "1a", 0.3423, 0, 0.1858], ["Cl", "1a", 0.9761, 0, 0.7052], ["Cl", "1b", 0.475, 0.5, 0.6895], ["Cl", "1b", 0.8416, 0.5, 0.1814]], "relaxed_in": "r²SCAN+U+rVV10 (U = 2.3 eV on Co)", "before_relaxation": {"source": "a calculated one from the Open Quantum Materials Database", "space_group": "P3m1", "cell": {"a": 3.525, "c": 10.381}, "sites": [["Yb", "1a", 0, 0, 0], ["Co", "1b", "1/3", "2/3", 0.4997], ["O", "1c", "2/3", "1/3", 0.0898], ["O", "1c", "2/3", "1/3", 0.5719], ["H", "1c", "2/3", "1/3", 0.1843], ["H", "1c", "2/3", "1/3", 0.6665], ["Cl", "1a", 0, 0, 0.3548], ["Cl", "1b", "1/3", "2/3", 0.8271]]}}, "values": {"formation_energy_eV_per_atom": -1.692, "energy_above_hull_meV_per_atom": 125, "band_gap_eV": 0.0, "states_at_fermi_level_per_eV_per_atom": 0.85, "unenhanced_sommerfeld_coefficient_mJ_per_K2_per_mol_of_atoms": 2.0, "density_g_per_cm3": 4.84, "volume_Å3_per_atom": 14.46, "magnetic_order": "ferromagnetic", "kind_of_order_is_decided_in_this_method": false, "net_moment_μB_per_formula_unit": 3.0, "formation_energy_with_spin_orbit_eV_per_atom": -1.694, "band_gap_with_spin_orbit_eV": 0.0, "states_at_fermi_level_with_spin_orbit_per_eV_per_atom": 0.83, "dimensions_of_bonding": 3, "is_polar": true, "nearest_neighbours_Å": {"O–H": 0.96, "Co–O": 2.01, "Yb–O": 2.25, "H–Cl": 2.45}, "neighbours": {"Yb1 and Yb2": "3 O at 2.25 to 2.29 Å and 4 Cl at 2.75 to 3.01 Å", "Co1": "2 O at 2.20 Å (109° apart) and 3 Cl (1 at 2.46 and 2 at 2.51 Å) [distorted CoO₂Cl₃ square pyramid]", "Co2": "3 O (1 at 2.01 and 2 at 2.02 Å) and 4 Cl (2 at 2.77, 1 at 3.09 and 1 at 3.14 Å)", "O1 and O4": "1 H at 0.97 Å and 3 Yb at 2.25 to 2.29 Å", "O2": "1 H at 0.96 Å and 2 Co at 2.02 Å (Co–O–Co 125°)", "O3": "1 H at 0.97 Å and 3 Co (1 at 2.01 and 2 at 2.20 Å)", "H1": "1 O at 0.97 Å, facing 1 Cl at 2.45 Å (O–H···Cl 118°)", "H2": "1 O at 0.96 Å, facing 1 Cl at 2.71 Å (O–H···Cl 146°)", "H3": "1 O at 0.97 Å, facing 1 Cl at 2.76 Å (O–H···Cl 120°)", "H4": "1 O at 0.97 Å, facing 2 Cl at 2.49 Å (O–H···Cl 119°)", "Cl1": "1 H at 2.71 Å (bonded to another atom) and 3 Yb (2 at 2.76 and 1 at 2.85 Å)", "Cl2": "3 H (1 at 2.45 and 2 at 2.49 Å) (bonded to other atoms), 3 Co (1 at 2.46 and 2 at 2.77 Å) and 1 Yb at 2.84 Å", "Cl3": "3 H (1 at 2.50 and 2 at 2.53 Å) (bonded to other atoms), 3 Co (2 at 2.51 and 1 at 3.14 Å, the nearest two 91° apart) and 1 Yb at 3.01 Å", "Cl4": "3 H (2 at 2.74 and 1 at 2.76 Å) (bonded to other atoms), 3 Yb (2 at 2.75 and 1 at 2.81 Å) and 1 Co at 3.09 Å"}, "shortest_distances_of_other_pairs_Å": {"Co–Co": 3.41, "Yb–Yb": 3.58}, "lowest_mixture_of_other_formulas": [{"formula": "Yb(OH)2Cl", "space_group": "Pnma", "share_of_atoms": 0.75, "formation_energy_eV_per_atom": -2.159, "structure_is_from": "the Materials Project"}, {"formula": "CoCl2", "space_group": "R-3m", "share_of_atoms": 0.188, "formation_energy_eV_per_atom": -1.06, "structure_is_from": "the Materials Project"}, {"formula": "Co", "share_of_atoms": 0.062}], "energy_above_that_mixture_meV_per_atom": 125}, "notes_on_the_results": {"notes": ["The crystal's relaxation began in space group P3m1 with 8 atoms in the primitive cell, and didn't keep that symmetry.", "Through its 3 O and 4 Cl, Yb1 shares edges with 6 Yb, and corners with 5 Co. Through its 3 O and 4 Cl, Yb2 shares edges with 6 Yb, and corners with 4 Co. Through its 2 O and 3 Cl, Co1 shares edges with 4 Co, and corners with 3 Yb and 2 Co (Co–Cl–Co 98°). Through its 3 O and 4 Cl, Co2 shares edges with 4 Co, and corners with 6 Yb and 2 Co.", "Started from a learned potential's guess instead, DFT relaxes the crystal into another form, which isn't clearly lower.", "The formation energy is relative to fcc Yb, Co's fitted energy, O₂'s fitted energy, H₂ molecules and Cl₂'s fitted energy.", "The lowest calculated mixture of competing phases rests on the fitted energy of Co, with which that metal's compounds are usually off by 0.1 eV for each of its atoms, and seldom by over 0.3. Alloys and other metal-rich compounds of Co are left out in r²SCAN+U+rVV10, and one of them might lower the mixture.", "The magnetic order is undecided, since an order that lay near or below parallel spins in rougher runs has no final run on this structure.", "Occupations of the d shells' natural orbitals, out of 1 for each spin, with U = 2.3 eV on Co: Co2, majority 1.00 × 4, 0.99 and minority 1.00 × 2, 0.12, 0.09, 0.04; Co1, majority 1.00 × 2, 0.99 × 3 and minority 0.99, 0.98, 0.60, 0.07, 0.04.", "The electrons with a U may settle in several states, and this is the lowest that a search found in this cell. The orbitals with a U have less symmetry than the starting structure, and the atoms were free to follow.", "Its Fermi level lies less than 0.1 eV below a gap of about 1.1 eV, with 1 hole between them for every 16 atoms.", "The crystal comes out as a metal with its U, which suits insulators: a U favours moments, and an order of charges or orbitals that would open a gap can be missed."]}, "run_times": {"relaxation_and_ground_state": ["The learned potential PET-OMat, first guess at the structure, which DFT may not use (8 atoms): 12 s on 4 vCPUs (AMD EPYC).", "r²SCAN+U+rVV10 single point, 27 runs (8 atoms): from 42 s (50 k-points, spin-polarised, light settings) to 7.3 min (144 k-points, spin-polarised, light settings) on 4 vCPUs (Intel Xeon), summing to 72 min.", "r²SCAN+U+rVV10 single point, 21 runs (spin-polarised): from 31 s (16 atoms, 96 k-points, light settings) to 20 min (32 atoms, 48 k-points, light settings) on 16 vCPUs, summing to 84 min.", "r²SCAN+U+rVV10 search for the lowest filling of the orbitals, 5 runs (spin-polarised, light settings): from 46 s (8 atoms, 36 k-points) to 12 min (32 atoms, 6 k-points) on 4 vCPUs (Intel Xeon), summing to 18 min.", "r²SCAN+U+rVV10 relaxation, 14 runs (spin-polarised): from 72 s (8 atoms, 1,152 k-points, 2 steps) to 9.7 min (8 atoms, 400 k-points, 19 steps) on 16 vCPUs, summing to 55 min.", "r²SCAN+U+rVV10 relaxation, 7 runs (spin-polarised): from 10 min (16 atoms, 192 k-points, 2 steps) to 2.2 h (32 atoms, 288 k-points, 9 steps) on 32 vCPUs (Intel Xeon), summing to 8.7 h.", "r²SCAN+U+rVV10 relaxation, with its SCF unconverged, 10 runs (spin-polarised): from 95 s (8 atoms, 960 k-points) to 27 min (32 atoms, 288 k-points) on 16 vCPUs, summing to 1.9 h.", "r²SCAN+U+rVV10 relaxation, stopped by an error, 2 runs (spin-polarised, 30 steps): 1.9 h (16 atoms, 192 k-points) and 2.7 h (32 atoms, 84 k-points) on 32 vCPUs (Intel Xeon).", "r²SCAN+U+rVV10 single point with band energies, 2 runs (16 atoms, 396 k-points, spin-polarised): 2.3 min (bands at 20 k-points) and 7.6 min (bands at 288 k-points) on 16 vCPUs.", "r²SCAN+U+rVV10 single point with density of states (16 atoms, 96 k-points, 768-point k-mesh for the density of states, spin-polarised): 3.6 min on 16 vCPUs (Intel Xeon).", "r²SCAN+U+rVV10+SOC single point with density of states (16 atoms, 96 k-points, 768-point k-mesh for the density of states): 22 min on 16 vCPUs (AMD EPYC).", "Together these used 509 vCPU-hours."]}}